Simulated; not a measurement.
{"material": "V₃B₂ on 4H-SiC(0001)", "family": "contacts to silicon carbide", "design": {"semiconductor": "4H-SiC", "face": "(0001)", "contact": "V3B2"}, "name": "V₃B₂ on 4H-SiC(0001)", "semiconductor": "4H-SiC", "semiconductor_face": "(0001)", "contact": "V3B2", "contact_structure": "relaxed from COD 1510850", "contact_space_group": "P4/mbm", "spin": "none, so any magnetic order is left out", "terminating_element": null, "segregated_element": null, "method": "Periodic cells of alternating semiconductor and contact, each with two interfaces and its own orientation of the contact, which takes the strain. The learned potential PET-MAD chose each cell's endings and arrangement. Our DFT code then relaxed all but the semiconductor's middle in r²SCAN (PAW, 480 eV). A barrier joins r²SCAN's Fermi level to the bulk's HSE06 band edges through the electrostatic potential in that middle, with spin–orbit coupling in the valence edge. It is the named face's, and the interface energy is the mean of that face's and the opposite one's. The interface energy is against the bulk semiconductor and the strained contact, whose strain energy is the learned potential's, at the chemical potentials given, which are in the middle of any range that is left free, and against the pure element for any added atoms. That with no reservoir has each cell at the potentials that favour it least, of those that the two crystals allow. A relaxation has settled once its forces are under 0.12 eV/Å and the next step promises under 0.03 eV, or once they are under 0.35 eV/Å and two steps have gained under 0.03 eV.", "check_against_measurements": {"summary": "This method failed its comparison with measurements on such contacts. Against 8 published barriers of cleanly laid or reacted contacts on bare 6H-SiC, it was 0.39 eV off (root mean square), and 0.18 eV too high on average. Seven more, on oxygen-covered 3C-SiC, were 0.71 eV too low. Over all 15, the difference between two contacts was 0.51 eV off, which is worse than the 0.41 eV of predicting none, and had the right sign in only 12 of 23 pairs that differ by 0.2 eV or more. Most compounds, and interface energies, are unchecked. The calculated gaps are 0.11 to 0.14 eV under the measured ones in Hara's thesis (Kyoto University). So these values are this method's, and aren't known to be a real contact's.", "properties": {}}, "notes": ["with one cell, the barrier is that of the arrangement found, and another search could give a different one", "on this polar face the barrier is rough, as the potential's slope in the semiconductor's middle is followed in a straight line to the face", "every interface is clean and at 0 K; the search lets the outer 3 to 4 Å of each crystal mix, which for a reactive metal can take up most or all of the contact, as that may be only 11 Å thick", "the search is short and can miss the lowest arrangement, and the barriers have no image lowering or band bending", "the k-mesh is shifted to leave out the zone's centre, so states at a band's very edge aren't sampled; a negative barrier means that the Fermi level lies in the band, and its size is rough", "VASP supplied the band edges' small steps from the k-mesh to the true extrema, and the spin–orbit shift", "the search could add or remove outer atoms, so the element that meets the contact needn't be the one that usually ends this face"], "electron_barrier_eV": 0.99, "hole_barrier_eV": 2.15, "hse06_band_gap_eV": 3.14, "interface_energy_J_per_m2": 2.7, "interface_energy_with_no_reservoir_J_per_m2": 2.87, "values_are": "means over the cells", "cells_without_a_result": 0, "barrier_standard_error_eV": 0.27, "barrier_standard_error_is": "from the 0.27 eV by which such a contact's cells usually scatter", "chemical_potentials_against_the_elements_eV": {"Si": -0.36, "C": -0.36, "V": -0.66, "B": -0.99}, "cells": [{"contact_face": "(100)", "contact_strains_percent": [2.3, -6.6], "area_angstrom2": 32.8, "formula": "C37B17Si36V26", "electron_barrier_eV": 0.99, "hole_barrier_eV": 2.15, "interface_energy_J_per_m2": 2.7, "rough_electron_barrier_at_the_opposite_face_eV": 0.87, "k_mesh": [6, 6, 1], "largest_force_eV_per_angstrom": 0.075, "relaxation_settled": true, "thickest_mixed_layer_angstrom": 0.1, "contact_atoms": 43, "contact_atoms_over_3.6_angstrom_from_the_semiconductors": 25, "structure_from_the_learned_potential": {"lattice_angstrom": [[6.152, 0.0, 0.0], [-3.076, 5.327, 0.0], [-3.072, 1.885, 35.414]], "species": ["V", "V", "B", "B", "V", "V", "B", "B", "V", "V", "V", "V", "C", "B", "C", "C", "C", "C", "Si", "Si", "Si", "Si", "C", "C", "C", "C", "Si", "Si", "Si", "Si", "C", "C", "C", "C", "Si", "Si", "Si", "Si", "C", "C", "C", "C", "Si", "Si", "Si", "Si", "C", "C", "C", "C", "Si", "Si", "Si", "Si", "C", "C", "C", "C", "Si", "Si", "Si", "Si", "C", "C", "C", "C", "Si", "Si", "Si", "Si", "C", "C", "C", "C", "Si", "Si", "Si", "Si", "C", "C", "C", "C", "Si", "Si", "Si", "Si", "V", "V", "B", "B", "V", "V", "B", "B", "V", "V", "V", "V", "B", "B", "V", "V", "B", "B", "V", "V", "V", "V", "B", "B", "V", "V", "B", "B", "V", "V"], "cartesian_positions_angstrom": [[4.617, 1.678, -14.795], [1.538, 1.678, -14.795], [3.077, 3.244, -14.399], [0.001, 3.245, -14.397], [3.076, 5.311, -13.794], [0.001, 5.297, -13.792], [3.077, 2.002, -13.196], [0.002, 2.029, -13.192], [1.575, 3.496, -12.674], [-1.572, 3.495, -12.674], [4.644, 0.994, -11.923], [1.504, 0.995, -11.923], [3.075, 4.823, -11.834], [-0.002, 4.823, -11.789], [1.543, 2.699, -10.437], [-1.544, 2.699, -10.437], [-3.076, 5.318, -10.411], [3.075, 0.059, -10.32], [-0.001, 1.879, -9.794], [3.075, 1.882, -9.752], [1.526, 4.401, -9.729], [-1.527, 4.401, -9.729], [-0.001, 1.764, -7.902], [3.075, 1.784, -7.87], [1.538, 4.434, -7.866], [-1.54, 4.434, -7.866], [4.612, 0.889, -7.247], [1.539, 0.889, -7.246], [-0.0, 3.542, -7.236], [3.076, 3.55, -7.22], [0.0, 3.548, -5.351], [1.537, 0.888, -5.355], [3.076, 3.553, -5.34], [4.614, 0.888, -5.356], [1.537, 4.44, -4.719], [3.076, 1.775, -4.72], [-1.537, 4.44, -4.719], [-0.0, 1.774, -4.72], [1.538, 4.44, -2.836], [3.076, 1.776, -2.836], [-1.538, 4.44, -2.836], [0.0, 1.776, -2.836], [0.0, 0.0, -2.205], [-1.538, 2.664, -2.205], [3.076, 0.0, -2.205], [1.538, 2.664, -2.205], [0.0, 0.0, -0.312], [-1.538, 2.664, -0.312], [3.076, 0.0, -0.312], [1.538, 2.664, -0.312], [1.538, 4.44, 0.312], [3.076, 1.776, 0.312], [-1.538, 4.44, 0.312], [0.0, 1.776, 0.312], [1.538, 4.44, 2.199], [3.076, 1.776, 2.199], [-1.538, 4.44, 2.199], [0.0, 1.776, 2.199], [0.0, 3.552, 2.83], [1.538, 0.888, 2.83], [3.076, 3.552, 2.83], [4.614, 0.888, 2.83], [0.0, 3.553, 4.725], [1.539, 0.89, 4.736], [3.076, 3.553, 4.725], [4.614, 0.89, 4.736], [1.538, 4.436, 5.341], [3.076, 1.783, 5.352], [-1.538, 4.436, 5.342], [0.001, 1.783, 5.352], [-1.537, 4.434, 7.234], [1.539, 4.434, 7.234], [0.001, 1.787, 7.258], [3.076, 1.787, 7.258], [3.077, 5.325, 7.842], [0.001, 5.325, 7.842], [1.538, 2.672, 7.893], [-1.537, 2.672, 7.893], [3.074, 5.319, 9.719], [-0.002, 5.319, 9.719], [1.537, 2.664, 9.816], [4.613, 2.664, 9.816], [3.076, 1.72, 10.376], [0.0, 1.72, 10.376], [-1.539, 4.49, 10.419], [1.537, 4.49, 10.419], [1.54, 2.77, 12.13], [-1.536, 2.77, 12.13], [3.077, 1.333, 12.46], [0.001, 1.333, 12.46], [0.004, 4.539, 12.87], [3.079, 4.539, 12.87], [3.079, 2.502, 13.698], [0.003, 2.502, 13.698], [1.542, 0.886, 14.008], [4.618, 0.886, 14.008], [-1.534, 3.574, 14.878], [1.542, 3.574, 14.878], [3.08, 5.118, 15.199], [0.004, 5.119, 15.199], [3.08, 1.868, 15.886], [0.004, 1.868, 15.887], [3.08, 3.951, 16.516], [0.004, 3.951, 16.516], [4.618, 0.184, 16.874], [1.542, 0.184, 16.874], [1.542, 2.85, 17.756], [-1.534, 2.85, 17.756], [0.004, 1.286, 18.106], [3.08, 1.287, 18.103], [3.081, 4.535, 18.751], [0.005, 4.535, 18.752], [3.081, 2.452, 19.408], [0.005, 2.451, 19.411], [4.616, 0.887, 19.764], [1.546, 0.887, 19.764]]}, "structure_relaxed_in_r2scan": {"lattice_angstrom": [[6.152, 0.0, 0.0], [-3.076, 5.327, 0.0], [-3.077, 1.921, 35.424]], "species": ["V", "V", "B", "B", "V", "V", "B", "B", "V", "V", "V", "V", "C", "B", "C", "C", "C", "C", "Si", "Si", "Si", "Si", "C", "C", "C", "C", "Si", "Si", "Si", "Si", "C", "C", "C", "C", "Si", "Si", "Si", "Si", "C", "C", "C", "C", "Si", "Si", "Si", "Si", "C", "C", "C", "C", "Si", "Si", "Si", "Si", "C", "C", "C", "C", "Si", "Si", "Si", "Si", "C", "C", "C", "C", "Si", "Si", "Si", "Si", "C", "C", "C", "C", "Si", "Si", "Si", "Si", "C", "C", "C", "C", "Si", "Si", "Si", "Si", "V", "V", "B", "B", "V", "V", "B", "B", "V", "V", "V", "V", "B", "B", "V", "V", "B", "B", "V", "V", "V", "V", "B", "B", "V", "V", "B", "B", "V", "V"], "cartesian_positions_angstrom": [[4.619, 1.676, -14.799], [1.542, 1.676, -14.798], [3.08, 3.227, -14.406], [0.004, 3.228, -14.408], [3.08, 5.303, -13.837], [0.005, 5.29, -13.833], [3.078, 1.996, -13.195], [0.002, 2.032, -13.189], [1.57, 3.527, -12.726], [-1.567, 3.525, -12.726], [4.647, 0.987, -11.965], [1.506, 0.986, -11.963], [3.078, 4.841, -11.864], [0.001, 4.826, -11.806], [1.539, 2.691, -10.442], [-1.539, 2.691, -10.441], [-3.076, 5.322, -10.409], [3.074, 0.054, -10.322], [-0.0, 1.878, -9.787], [3.076, 1.884, -9.755], [1.526, 4.402, -9.752], [-1.528, 4.402, -9.751], [0.0, 1.769, -7.892], [3.075, 1.787, -7.869], [1.54, 4.437, -7.869], [-1.541, 4.437, -7.868], [4.612, 0.891, -7.251], [1.539, 0.891, -7.25], [-0.0, 3.547, -7.239], [3.075, 3.553, -7.227], [-0.0, 3.55, -5.348], [1.538, 0.889, -5.353], [3.075, 3.554, -5.34], [4.614, 0.889, -5.354], [1.537, 4.441, -4.722], [3.076, 1.775, -4.724], [-1.538, 4.441, -4.722], [-0.0, 1.774, -4.724], [1.538, 4.44, -2.836], [3.076, 1.776, -2.836], [-1.538, 4.44, -2.836], [0.0, 1.776, -2.836], [0.0, 0.0, -2.205], [-1.538, 2.664, -2.205], [3.076, 0.0, -2.205], [1.538, 2.664, -2.205], [0.0, 0.0, -0.312], [-1.538, 2.664, -0.312], [3.076, 0.0, -0.312], [1.538, 2.664, -0.312], [1.538, 4.44, 0.312], [3.076, 1.776, 0.312], [-1.538, 4.44, 0.312], [0.0, 1.776, 0.312], [1.538, 4.44, 2.199], [3.076, 1.776, 2.199], [-1.538, 4.44, 2.199], [0.0, 1.776, 2.199], [0.0, 3.552, 2.83], [1.538, 0.888, 2.83], [3.076, 3.552, 2.83], [4.614, 0.888, 2.83], [0.0, 3.547, 4.719], [1.538, 0.884, 4.731], [3.076, 3.547, 4.719], [4.614, 0.884, 4.731], [1.538, 4.429, 5.345], [3.076, 1.777, 5.352], [-1.537, 4.429, 5.344], [0.0, 1.777, 5.352], [-1.537, 4.42, 7.232], [1.539, 4.42, 7.232], [0.001, 1.775, 7.246], [3.076, 1.775, 7.246], [3.077, 5.316, 7.842], [0.001, 5.316, 7.843], [1.539, 2.652, 7.892], [-1.537, 2.652, 7.892], [3.077, 5.304, 9.709], [0.001, 5.304, 9.709], [1.539, 2.628, 9.813], [4.615, 2.628, 9.813], [3.077, 1.692, 10.393], [0.001, 1.692, 10.393], [-1.536, 4.464, 10.426], [1.54, 4.464, 10.426], [1.536, 2.784, 12.14], [-1.539, 2.783, 12.139], [3.074, 1.338, 12.465], [-0.002, 1.337, 12.464], [0.003, 4.56, 12.879], [3.079, 4.561, 12.877], [3.077, 2.523, 13.696], [0.002, 2.522, 13.696], [1.54, 0.915, 14.035], [4.615, 0.915, 14.035], [-1.535, 3.604, 14.891], [1.54, 3.604, 14.891], [3.077, 5.134, 15.205], [0.001, 5.134, 15.206], [3.077, 1.893, 15.882], [0.001, 1.892, 15.882], [3.078, 3.973, 16.514], [0.002, 3.973, 16.515], [4.616, 0.197, 16.875], [1.54, 0.197, 16.875], [1.539, 2.864, 17.758], [-1.536, 2.865, 17.759], [0.002, 1.309, 18.104], [3.078, 1.308, 18.103], [3.078, 4.56, 18.741], [0.003, 4.559, 18.743], [3.078, 2.478, 19.392], [0.002, 2.478, 19.394], [4.617, 0.912, 19.757], [1.543, 0.911, 19.757]]}}], "notes_on_the_results": {"notes": ["the search could add or remove atoms at the chemical potentials given, as if from a reservoir, and the interface energy includes what that gained; had the two crystals been their only source, with pure elements left over, the same cells would give 2.87 J/m², or less if those elements reacted in turn"]}, "run_times": ["structure search with the learned potential PET-MAD, 2 runs (115 to 116 atoms): 806 to 1,064 s each on 16 vCPUs (AMD EPYC).", "r²SCAN relaxation in our DFT code (116 atoms): 143 s on 16 vCPUs (AMD EPYC).", "r²SCAN single point in our DFT code (116 atoms): 578 s on 16 vCPUs (AMD EPYC)."]}